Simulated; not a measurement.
{"material": "Fm-3m DyH₂(110) on I4/mcm Ta₅Ge₃(110)", "family": "joints between two conductors", "design": {"substrate": "Ta5Ge3", "film": "DyH2", "fit": 1}, "method": "One abrupt interface between two stoichiometric slabs in vacuum, at 0 K, with the film strained to the substrate. Indices are on the axes of each space group's standard setting. Each crystal was relaxed beforehand in r²SCAN+rVV10 in VASP. The learned potential PET-MAD ranked its faces and endings, and with D3 chose the arrangement, and but for magnetic metals and some other magnets set the film's thinning and inner displacements and each slab's far face, which DFT holds as they are. r²SCAN+rVV10 in our DFT code (PAW, 480 eV, dipole correction) relaxed up to 6 Å on each side of the interface, and the same atoms of each slab alone, for up to three pairs of endings. The values are those of the pair with the highest work of separation less the cost of its two cuts, which is the potential's less what the bare slabs gain in DFT.", "check_against_measurements": {"summary": "The works were compared with published values for 30 pairs. The 6 pairs of solid elements, whose values rest on estimated surface energies, were 0.27 J/m² off (root mean square), but the 24 of a metal on a carbide, nitride or boride, mostly measured as liquid drops and then raised by 28% (the median by which the solid metals' calculated surface energies exceed their liquids' measured surface tensions), were 1.3 J/m² too high on average, and their differences hardly beat predicting none (1.15 against 1.26 J/m²). The work functions of 41 faces, nearly all of elements, were 0.31 eV off, and 0.11 eV too low on average. Works between other compounds, and the distance, are unchecked. About a fifth of the library was added after this comparison: most of its magnets, ordered alloys and semimetals, every crystal of over 24 atoms, and those with Pr, Nd or a noble gas.", "properties": {"work of separation": {"bar": "missed, with an error in a change of 1.18 J/m², against a bar of 0.45 and 1.44 for predicting no change", "least_change_taken_as_resolved": "1.45 J/m²"}, "contact potential": {"bar": "missed, with an error in a change of 0.41 eV, against a bar of 0.30 and 0.82 for predicting no change", "least_change_taken_as_resolved": "0.45 eV"}}}, "known_limit": "Where our DFT code holds a lanthanide's 4f shell in the core, it uses pslibrary's PAW files with an added f projector. That projector was set by agreement with VASP, so a repeat in VASP isn't wholly independent.", "warnings": ["The 4f electrons of Dy are held in the core, as for a trivalent atom, by pslibrary's PAW files with an added f projector that was set by agreement with VASP.", "Nothing tests how far the two crystals would react in time, or whether this interface could be grown. Other faces, endings or oxygen contents can give very different values."], "caution": "Some of these results are doubtful; see the notes after them.", "substrate": {"formula": "Ta5Ge3", "space_group": "I4/mcm", "lattice_lengths_A": [10.078, 10.078, 5.142], "face": "(110)", "cells_in_the_ending": 1, "outer_planes_before_relaxing": "Ge, Ta₂Ge at 1.1 Å, Ta₂ at 2.1 Å (the cut goes through a plane of Ge₂, and leaves it partly filled, with Ge)", "on_the_relaxed_bare_face": "each element's outermost atom lies at a depth of 0.0 Å for Ge and 1.0 Å for Ta", "bare_work_function_eV": 4.79}, "film": {"formula": "DyH2", "space_group": "Fm-3m", "lattice_lengths_A": [5.168, 5.168, 5.168], "face": "(110)", "cells_in_the_ending": 1, "outer_planes_before_relaxing": "DyH₂, DyH₂ at 1.8 Å", "on_the_relaxed_bare_face": "each element's outermost atom lies at a depth of 0.0 Å for H and 0.3 Å for Dy", "note": "The lattice lengths are the unstrained crystal's, and the bare levels the strained film's.", "bare_work_function_eV": 1.77}, "fit": "4 cells of DyH₂(110) on 2 of Ta₅Ge₃(110), with [001] along [001], in 73.3 Å² and 148 atoms; the film is strained by −0.5% and −2.5% in the plane and +0.5% along its normal", "values": {"work_of_separation_J_per_m2": 2.7, "shortest_distance_across_A": 1.93, "contact_potential_eV": -3.02}, "standard_errors": {}, "definitions": {"work_of_separation_J_per_m2": "The energy to part the interface into two relaxed slabs, with the film still strained.", "shortest_distance_across_A": "The shortest distance between an atom of the substrate and one of the film.", "contact_potential_eV": "The film's work function less the substrate's, on the bare faces that join."}, "search": ["the learned potential PET-MAD, with D3's dispersion, relaxed 30 placings of 3 pairs of endings, and has a work of separation of 2.96 J/m² for this one", "Ta₅Ge₃ ends, before relaxing and in one cell of its face, in Ge, Ta₂Ge at 1.1 Å, Ta₂ at 2.1 Å (the cut goes through a plane of Ge₂, and leaves it partly filled, with Ge)", "DyH₂ ends, before relaxing and in one cell of its face, in DyH₂, DyH₂ at 1.8 Å", "the potential has no spin, and was given Y in place of Dy"], "other_endings": ["in the same DFT with Ta₅Ge₃ ending in Ta₂Ge, Ta₂ at 1.1 Å, Ta₂Ge₂ at 2.5 Å, which ranks 0.26 J/m² behind: contact potential −2.34 eV and work of separation 2.48 J/m², with a bare work function of 4.11 eV for Ta₅Ge₃ and H–Ta nearest across (its joined cell's furthest atom, of H, moved 0.31 Å)", "in the same DFT with Ta₅Ge₃ ending in Ge₂, Ta₂Ge at 1.1 Å, Ta₂ at 2.1 Å, which ranks 1.06 J/m² behind: contact potential −3.16 eV and work of separation 1.67 J/m², with a bare work function of 4.93 eV for Ta₅Ge₃ and H–Ge nearest across (its joined cell's furthest atom, of H, moved 0.44 Å)"], "bonding": "shortest distance across 1.93 Å (H–Ta, the film's atom first); contacts within 1.17 times their covalent radii and 0.7 Å of both atoms' shortest: H–Ta 5.5 per nm² at 1.93–1.97 Å, Dy–Ge 8.2 per nm² at 2.75–2.82 Å, Dy–Ta 2.7 per nm² at 3.43–3.44 Å", "structure": {"cell_A": [[5.142, 0.0, 0.0], [0.0, 14.253, 0.0], [0.0, 0.0, 40.32]], "symbols": "Ge Ta Ta Ge Ta Ta Ta Ta Ge Ge Ta Ta Ge Ta Ta Ge Ge Ta Ta Ge Ta Ta Ta Ta Ge Ge Ta Ta Ge Ta Ta Ge Ge Ta Ta Ge Ta Ta Ta Ta Ge Ge Ta Ta Ge Ta Ta Ge Ge Ta Ta Ge Ta Ta Ta Ta Ge Ge Ta Ta Ge Ta Ta Ge Dy H H Dy H H Dy H H Dy H H Dy H H Dy H H Dy H H Dy H H Dy H H Dy H H Dy H H Dy H H Dy H H Dy H H Dy H H Dy H H Dy H H Dy H H Dy H H Dy H H Dy H H Dy H H Dy H H Dy H H Dy H H Dy H H Dy H H Dy H H", "substrate_atoms": 64, "positions_from_the_learned_potential_A": [[1.29, 14.25, 6.89], [0.0, 5.01, 7.92], [0.01, 2.11, 7.91], [2.58, 3.56, 7.87], [2.67, 1.05, 8.91], [2.48, 6.08, 8.91], [1.29, 3.57, 10.31], [3.85, 3.55, 10.32], [5.11, 5.94, 10.36], [0.02, 1.18, 10.36], [2.57, 6.06, 11.77], [2.57, 1.07, 11.77], [2.57, 3.56, 12.71], [5.14, 2.12, 12.84], [5.14, 5.0, 12.84], [3.86, 0.0, 13.9], [1.29, 0.0, 13.9], [2.57, 5.0, 14.96], [2.57, 2.12, 14.96], [0.0, 3.56, 15.09], [5.13, 1.05, 16.03], [5.12, 6.07, 16.03], [3.82, 3.57, 17.43], [1.25, 3.56, 17.43], [2.5, 5.94, 17.46], [2.51, 1.19, 17.46], [4.98, 6.14, 18.96], [5.01, 0.99, 18.95], [0.02, 3.56, 19.78], [2.51, 2.15, 19.92], [2.47, 5.02, 19.93], [1.32, 0.03, 20.97], [3.86, 7.12, 6.89], [2.57, 12.14, 7.92], [2.58, 9.24, 7.91], [0.01, 10.69, 7.87], [0.1, 8.18, 8.91], [5.05, 13.2, 8.91], [3.86, 10.7, 10.31], [1.28, 10.68, 10.32], [2.54, 13.07, 10.36], [2.6, 8.31, 10.36], [5.14, 13.19, 11.77], [0.0, 8.19, 11.77], [0.0, 10.69, 12.71], [2.57, 9.25, 12.84], [2.57, 12.13, 12.84], [1.29, 7.13, 13.9], [3.86, 7.13, 13.9], [0.0, 12.13, 14.96], [0.0, 9.25, 14.96], [2.57, 10.69, 15.09], [2.58, 8.18, 16.03], [2.59, 13.2, 16.03], [1.32, 10.69, 17.43], [3.89, 10.7, 17.44], [0.06, 13.06, 17.46], [0.04, 8.32, 17.46], [2.73, 13.27, 18.97], [2.7, 8.12, 18.95], [2.54, 10.69, 19.78], [0.06, 9.28, 19.92], [0.1, 12.15, 19.93], [1.25, 7.15, 20.97], [3.86, 3.65, 33.11], [5.12, 5.43, 33.43], [2.61, 5.44, 33.43], [1.29, 5.43, 31.47], [2.59, 3.65, 31.43], [5.14, 3.65, 31.43], [3.86, 3.66, 29.57], [0.04, 5.44, 29.59], [2.54, 5.44, 29.59], [1.29, 5.44, 27.74], [2.59, 3.66, 27.74], [5.13, 3.66, 27.74], [3.88, 3.65, 25.93], [0.05, 5.45, 25.84], [2.55, 5.43, 25.85], [1.3, 5.47, 23.96], [2.66, 3.65, 24.03], [0.15, 3.63, 24.18], [4.11, 3.65, 22.34], [4.43, 5.49, 23.33], [2.69, 5.17, 21.85], [3.86, 7.21, 33.11], [5.12, 8.99, 33.43], [2.61, 9.0, 33.43], [1.29, 9.0, 31.47], [2.59, 7.21, 31.43], [5.14, 7.22, 31.43], [3.86, 7.22, 29.57], [0.04, 9.0, 29.59], [2.54, 9.0, 29.59], [1.29, 9.0, 27.74], [2.59, 7.22, 27.74], [5.13, 7.22, 27.74], [3.86, 7.22, 25.91], [0.01, 9.01, 25.89], [2.52, 8.99, 25.85], [1.24, 8.96, 23.98], [2.6, 7.19, 24.07], [5.1, 7.27, 24.07], [3.83, 7.2, 22.13], [4.97, 9.19, 21.86], [2.83, 8.92, 22.72], [3.86, 10.78, 33.11], [5.12, 12.56, 33.43], [2.61, 12.56, 33.43], [1.29, 12.56, 31.47], [2.59, 10.78, 31.43], [5.14, 10.78, 31.43], [3.86, 10.78, 29.57], [0.04, 12.56, 29.59], [2.54, 12.57, 29.59], [1.29, 12.56, 27.74], [2.59, 10.78, 27.74], [5.13, 10.78, 27.74], [3.84, 10.78, 25.93], [0.03, 12.55, 25.85], [2.52, 12.58, 25.84], [1.27, 12.6, 23.96], [2.42, 10.76, 24.18], [5.07, 10.78, 24.03], [3.62, 10.78, 22.34], [5.02, 12.3, 21.85], [3.3, 12.61, 23.34], [3.86, 0.09, 33.11], [5.12, 1.87, 33.43], [2.61, 1.87, 33.43], [1.29, 1.87, 31.47], [2.59, 0.09, 31.43], [5.14, 0.09, 31.43], [3.86, 0.09, 29.57], [0.04, 1.88, 29.59], [2.54, 1.88, 29.59], [1.29, 1.88, 27.74], [2.59, 0.09, 27.74], [5.13, 0.09, 27.74], [3.86, 0.09, 25.91], [0.05, 1.86, 25.85], [2.56, 1.89, 25.89], [1.34, 1.83, 23.99], [2.62, 0.14, 24.07], [5.12, 0.06, 24.08], [3.88, 0.07, 22.13], [4.87, 1.8, 22.74], [2.75, 2.07, 21.86]], "relaxed_positions_A": [[1.29, 14.25, 6.89], [0.0, 5.01, 7.92], [0.01, 2.11, 7.91], [2.58, 3.56, 7.87], [2.67, 1.05, 8.91], [2.48, 6.08, 8.91], [1.29, 3.57, 10.31], [3.85, 3.55, 10.32], [5.11, 5.94, 10.36], [0.02, 1.18, 10.36], [2.57, 6.06, 11.77], [2.57, 1.07, 11.77], [2.57, 3.56, 12.71], [5.14, 2.12, 12.84], [5.14, 5.0, 12.84], [3.86, 0.0, 13.9], [1.29, 0.0, 13.9], [2.57, 5.0, 14.96], [2.57, 2.12, 14.96], [0.0, 3.56, 15.09], [5.13, 1.05, 16.05], [5.12, 6.07, 16.05], [3.8, 3.56, 17.41], [1.23, 3.56, 17.43], [2.49, 5.92, 17.48], [2.52, 1.2, 17.48], [4.96, 6.12, 18.97], [5.02, 0.99, 18.98], [-0.07, 3.55, 19.74], [2.49, 2.15, 19.95], [2.45, 5.01, 19.96], [1.36, -0.02, 20.99], [3.86, 7.12, 6.89], [2.57, 12.14, 7.92], [2.58, 9.24, 7.91], [0.01, 10.69, 7.87], [0.1, 8.18, 8.91], [5.05, 13.2, 8.91], [3.86, 10.7, 10.31], [1.28, 10.68, 10.32], [2.54, 13.07, 10.36], [2.6, 8.31, 10.36], [5.14, 13.19, 11.77], [0.0, 8.19, 11.77], [0.0, 10.69, 12.71], [2.57, 9.25, 12.84], [2.57, 12.13, 12.84], [1.29, 7.13, 13.9], [3.86, 7.13, 13.9], [0.0, 12.13, 14.96], [0.0, 9.25, 14.96], [2.57, 10.69, 15.09], [2.58, 8.18, 16.05], [2.59, 13.2, 16.04], [1.34, 10.68, 17.43], [3.91, 10.69, 17.41], [0.08, 13.05, 17.48], [0.05, 8.33, 17.48], [2.76, 13.25, 18.97], [2.69, 8.12, 18.98], [2.64, 10.68, 19.74], [0.09, 9.27, 19.95], [0.12, 12.13, 19.96], [1.21, 7.1, 20.99], [3.86, 3.68, 33.06], [5.12, 5.46, 33.38], [2.61, 5.47, 33.39], [1.29, 5.47, 31.42], [2.58, 3.68, 31.38], [5.13, 3.69, 31.38], [3.86, 3.69, 29.52], [0.04, 5.47, 29.54], [2.53, 5.47, 29.54], [1.29, 5.47, 27.69], [2.59, 3.69, 27.69], [5.12, 3.69, 27.69], [3.88, 3.67, 25.91], [0.04, 5.49, 25.79], [2.56, 5.46, 25.82], [1.29, 5.53, 23.97], [2.64, 3.7, 24.0], [0.15, 3.66, 24.14], [4.1, 3.65, 22.32], [4.45, 5.51, 23.24], [2.73, 5.22, 21.86], [3.86, 7.24, 33.06], [5.12, 9.03, 33.38], [2.61, 9.03, 33.39], [1.29, 9.03, 31.42], [2.58, 7.25, 31.38], [5.13, 7.25, 31.38], [3.86, 7.25, 29.52], [0.04, 9.03, 29.54], [2.53, 9.03, 29.54], [1.29, 9.03, 27.69], [2.59, 7.25, 27.69], [5.12, 7.25, 27.69], [3.85, 7.28, 25.88], [-0.0, 9.05, 25.87], [2.51, 9.03, 25.82], [1.23, 8.98, 24.01], [2.62, 7.23, 24.03], [5.07, 7.3, 24.02], [3.79, 7.24, 22.11], [4.96, 9.16, 21.9], [2.69, 8.96, 22.56], [3.86, 10.81, 33.06], [5.12, 12.59, 33.38], [2.61, 12.59, 33.39], [1.29, 12.59, 31.42], [2.58, 10.81, 31.38], [5.13, 10.81, 31.38], [3.86, 10.81, 29.52], [0.04, 12.6, 29.54], [2.53, 12.6, 29.54], [1.29, 12.6, 27.69], [2.59, 10.82, 27.69], [5.12, 10.82, 27.69], [3.84, 10.8, 25.91], [0.01, 12.58, 25.82], [2.53, 12.61, 25.79], [1.28, 12.66, 23.97], [2.43, 10.79, 24.14], [5.07, 10.82, 24.0], [3.62, 10.78, 22.32], [4.98, 12.34, 21.86], [3.26, 12.63, 23.23], [3.86, 0.12, 33.06], [5.12, 1.9, 33.38], [2.61, 1.9, 33.39], [1.29, 1.9, 31.42], [2.58, 0.12, 31.38], [5.13, 0.12, 31.38], [3.86, 0.12, 29.52], [0.04, 1.91, 29.54], [2.53, 1.91, 29.54], [1.29, 1.91, 27.69], [2.59, 0.13, 27.69], [5.12, 0.13, 27.69], [3.86, 0.15, 25.88], [0.07, 1.9, 25.82], [2.57, 1.93, 25.87], [1.34, 1.86, 24.01], [2.64, 0.18, 24.02], [5.1, 0.1, 24.03], [3.92, 0.12, 22.11], [5.03, 1.83, 22.56], [2.75, 2.04, 21.9]], "largest_force_eV_per_A": 0.041}, "notes_on_the_results": {"warnings": ["The joined cell has rearranged, moving an atom of Ge in Ta₅Ge₃ by 2.5 Å and an atom of H in DyH₂ by 1.3 Å, and another search could end elsewhere.", "Alone, the slab of Ta₅Ge₃ has rearranged, moving an atom of Ge by 2.6 Å, much as in the joined cell. Its bare levels are that slab's, and the work is measured against it."]}, "run_times": ["structure search with the learned potential PET-MAD and D3 (148 atoms): 209 s on 16 vCPUs (Intel Xeon).", "r²SCAN+rVV10 relaxation of a slab in our DFT code, 7 runs (64 to 148 atoms): 57 to 701 s each on 16 vCPUs (AMD EPYC, Intel Xeon).", "r²SCAN+rVV10 single point of a slab in our DFT code, 7 runs (64 to 148 atoms): 36 to 283 s each on 16 vCPUs (AMD EPYC)."]}